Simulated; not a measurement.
{"formula": "CuAlTeSe", "space_group": "Cc", "property": "surface energy and band edges", "of": {"face": "(0 1 0)", "termination": "Cu, with AlTeSe at 0.15 Å beneath it as cut"}, "method": {"name": "r²SCAN on a slab, with HSE06 for the band edges that are marked so", "program": "dft", "known_error": "In our tests on ten faces, ionisation energies were on average 0.4 eV off in HSE06 and 0.8 in r²SCAN, and up to 1.1 and 1.7 too low (MgO), and seven faces' affinities 0.3 and 0.4 eV off on average, and up to 0.9 and 1.2; the surface energy is untested."}, "notes": ["The band edges are the crystal's own, and leave out the face's states in the gap.", "The cut breaks 4.2 Al–Te (2.62 Å) and 4.2 Cu–Se (2.43 Å) bonds per nm², for the two new faces together.", "The slab is bare and stoichiometric. A learned potential (PET-OMat) chose its cut and starting positions, from which r²SCAN relaxed it, with its middle held. A reconstruction may have been missed.", "The values leave out spin–orbit coupling.", "The remaining notes are on the crystal's structure and ground state.", "r²SCAN puts Cu's and Ag's filled d levels too high, so such a compound's gap is typically 0.6 to 1.1 eV too narrow, and can close."], "values": {"surface_energy_J_per_m2": 0.4, "ionisation_energy_eV": 5.21, "electron_affinity_eV": 3.7, "ionisation_energy_hse06_eV": 5.75, "electron_affinity_hse06_eV": 3.59, "gap_at_face_eV": 1.15, "empty_surface_states_below_conduction_bottom_eV": 0.36, "tensile_surface_stress_averaged_over_directions_N_per_m": 0.4, "outer_atoms_move_out_from_slab_middle_A": {"Cu": -0.66}}, "structure": {"cell": {"a": 8.228, "b": 8.225, "c": 7.037, "beta": 124.99}, "sites": [["Cu", "4a", 0, 0.1375, 0], ["Al", "4a", 0.0245, 0.3869, 0.499], ["Te", "4a", 0.1355, 0.1218, 0.7498], ["Se", "4a", 0.1385, 0.3758, 0.2491]], "relaxed_in": "r²SCAN", "starting_structure": "a calculated one from the Open Quantum Materials Database", "slab": {"atoms": 40, "thickness_A": 20.6, "surface_cell": {"a": 7.04, "b": 7.13, "gamma": 109.0}}}, "ground_state": {"method": "r²SCAN", "program": "dft", "energy_above_hull_meV_per_atom": 16, "magnetic_order": "none"}, "notes_on_the_results": {"notes": ["Another cut of this face gives 0.42 J/m²."]}, "run_times": {"this_property": ["The learned potential PET-OMat, first guess at the structure, which DFT may not use (8 atoms): 12 s on 4 vCPUs (AMD EPYC).", "The learned potential PET-OMat, screening and relaxations of candidate slabs, 3 runs (at most 128 atoms): from 52 s (1 face) to 3.5 min (14 faces) on 16 vCPUs (Intel Xeon), summing to 5.3 min.", "r²SCAN relaxation in a fixed cell, 12 runs (9 k-points, cell with vacuum): from 25 s (24 atoms, 5 steps) to 58 s (40 atoms, 5 steps) on 16 vCPUs (AMD EPYC), summing to 7.0 min.", "r²SCAN single point, 11 runs: from 13 s (8 atoms, 54 k-points) to 58 s (24 atoms, 9 k-points, cell with vacuum) on 4 vCPUs (AMD EPYC), summing to 5.8 min.", "r²SCAN single point, 14 runs (cell with vacuum): from 20 s (24 atoms, 12 k-points) to 62 s (32 atoms, 12 k-points) on 16 vCPUs (AMD EPYC), summing to 6.3 min.", "r²SCAN single point with band energies, 6 runs (cell with vacuum): from 56 s to 72 s (both of those: 32 atoms, 12 k-points, bands at 29 k-points) on 16 vCPUs (AMD EPYC), summing to 6.5 min.", "r²SCAN single point with band energies, 2 runs (8 atoms, bands at 1 k-point): 8 s (36 k-points) and 10 s (60 k-points) on 4 vCPUs (AMD EPYC).", "HSE06 single point with band energies (8 atoms, 60 k-points, bands at 3 k-points): 35 s on 16 vCPUs (AMD EPYC).", "HSE06 single point, 6 runs (24 atoms, cell with vacuum): from 5.1 min (4 k-points) to 12 min (6 k-points) on 16 vCPUs (AMD EPYC), summing to 46 min.", "Together these used 20 vCPU-hours.", "These runs were for 6 cuts of its faces together."]}}